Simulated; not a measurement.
{"formula": "Ag2ZnSnS4", "space_group": "I-42m", "property": "Seebeck coefficient against doping and temperature", "of": {"carriers": "electrons"}, "method": {"name": "Boltzmann equation at a constant relaxation time, on r²SCAN's bands with spin–orbit coupling", "program": "The DFT code and BoltzTraP2 26.3.1", "known_error": "In our tests on 18 doped crystals with gaps under 1 eV in r²SCAN, it missed 76 measured coefficients by 24 μV/K in the median, and nine in ten by under 100."}, "notes": ["BoltzTraP2 interpolated the bands from 127 k-points that symmetry leaves distinct, and misses further points near the edges by about 2 meV.", "Each mass is that of one parabolic band with as many electrons and the same conductivity or Seebeck coefficient. Those are of the electrons alone, and count the undoped crystal's own among them.", "The values without an axis are for grains of all orientations side by side.", "While one sign of carrier conducts, the coefficient depends on how the relaxation time changes with energy, and not on its length. The second set of values has scattering in proportion to the density of states, which in doped crystals missed measurements by more, nearly always falling short, and sometimes had the wrong sign.", "Doping only moves the Fermi level in the static crystal's bands, which is crude at 10²¹ per cm³. Phonon drag and polarons are left out, and whether the crystal can be so doped or so heated isn't calculated.", "The remaining notes are on the crystal's structure and ground state.", "A real form can lie above another if it is made at high pressure or temperature. DFT can also misrank two forms, as r²SCAN puts rutile above anatase, and hcp Co above bcc.", "r²SCAN puts Cu's and Ag's filled d levels too high, so such a compound's gap is typically 0.6 to 1.1 eV too narrow, and can close."], "caution": "Some of these results are doubtful; see the notes after them.", "values": {"net_doping_per_cm3": [1e+18, 1e+19, 1e+20, 1e+21], "seebeck_coefficient_microvolt_per_K": {"300 K": [-257, -98, -29, null], "600 K": [-351, -171, -60, null], "900 K": [-317, -224, -93, null]}, "seebeck_coefficient_with_scattering_by_density_of_states_microvolt_per_K": {"300 K": [-202, -55, -4, null], "600 K": [-288, -111, -11, null], "900 K": [-304, -155, -22, null]}, "seebeck_coefficient_by_axis_microvolt_per_K": {"a": {"300 K": [-256, -97, -29, null], "600 K": [-350, -170, -59, null], "900 K": [-320, -223, -92, null]}, "c": {"300 K": [-259, -100, -31, null], "600 K": [-354, -174, -61, null], "900 K": [-307, -227, -93, null]}}, "conductivity_over_relaxation_time_1e18_per_ohm_m_s": {"300 K": [0.17, 1.5, 9.6, null], "600 K": [0.15, 1.4, 9.3, null], "900 K": [0.21, 1.2, 8.9, null]}, "conductivity_over_relaxation_time_by_axis_1e18_per_ohm_m_s": {"a": {"300 K": [0.19, 1.7, 11, null], "600 K": [0.16, 1.5, 10, null], "900 K": [0.23, 1.4, 9.7, null]}, "c": {"300 K": [0.13, 1.1, 7.8, null], "600 K": [0.11, 1.1, 7.6, null], "900 K": [0.16, 0.96, 7.2, null]}}, "undoped_seebeck_coefficient_microvolt_per_K": {"600 K": -388, "900 K": -265}, "undoped_seebeck_coefficient_with_scattering_by_density_of_states_microvolt_per_K": {"600 K": -537, "900 K": -345}, "undoped_seebeck_coefficient_by_axis_microvolt_per_K": {"a": {"600 K": -413, "900 K": -275}, "c": {"600 K": -322, "900 K": -238}}, "undoped_conductivity_over_relaxation_time_1e18_per_ohm_m_s": {"600 K": 0.0086, "900 K": 0.14}, "undoped_conductivity_over_relaxation_time_by_axis_1e18_per_ohm_m_s": {"a": {"600 K": 0.0095, "900 K": 0.15}, "c": {"600 K": 0.007, "900 K": 0.11}}, "undoped_carriers_of_each_sign_per_cm3": {"600 K": 5e+16, "900 K": 9.3e+17}, "fermi_level_above_the_conduction_band_bottom_eV": {"300 K": [-0.01, 0.09, 0.36, null], "600 K": [-0.08, 0.07, 0.35, null], "900 K": [-0.14, 0.02, 0.32, null]}, "conductivity_mass_in_electron_masses": {"300 K": [0.17, 0.19, 0.29, null], "600 K": [0.19, 0.21, 0.3, null], "900 K": [0.22, 0.23, 0.32, null]}, "seebeck_mass_in_electron_masses": {"300 K": [0.15, 0.16, 0.21, null], "600 K": [0.17, 0.17, 0.22, null], "900 K": [0.18, 0.19, 0.24, null]}, "highest_power_factor_over_relaxation_time_1e10_W_per_m_K2_s": {"300 K": 1.5, "600 K": 4.1, "900 K": 8.8}, "doping_at_that_power_factor_per_cm3": {"300 K": 5e+18, "600 K": 2e+19, "900 K": 2e+20}, "seebeck_coefficient_at_that_power_factor_microvolt_per_K": {"300 K": -133, "600 K": -136, "900 K": -74}, "with_a_coefficient_of_at_least_100_microvolt_per_K": {"highest_power_factor_over_relaxation_time_1e10_W_per_m_K2_s": {"900 K": 7.6}, "doping_at_that_power_factor_per_cm3": {"900 K": 5e+19}, "seebeck_coefficient_at_that_power_factor_microvolt_per_K": {"900 K": -122}}, "gap_of_these_bands_eV": 0.65}, "structure": {"cell": {"a": 5.48, "c": 12.211}, "sites": [["Ag", "4d", 0, 0.5, 0.25], ["Zn", "2a", 0, 0, 0], ["Sn", "2b", 0, 0, 0.5], ["S", "8i", 0.2443, 0.2443, 0.1145]], "relaxed_in": "r²SCAN", "starting_structure": "a calculated one from the Materials Project"}, "ground_state": {"method": "r²SCAN", "program": "dft", "energy_above_hull_meV_per_atom": 20, "magnetic_order": "none"}, "notes_on_the_results": {"notes": ["The undoped crystal's own electrons and holes change the coefficient by 10 μV/K or more up to 10¹⁸ per cm³ at 900 K, and the second set's often at heavier doping and lower temperature too. Those values hang on the gap, and on giving electrons and holes the same relaxation time. r²SCAN usually makes a gap too narrow. HSE06 gives these bands a gap of 1.34 eV.", "The bands have a gap of 0.65 eV, against a gap of 0.67 eV without spin–orbit coupling.", "Within 0.3 eV of their bottom, the conduction bands have minima at Γ (one valley).", "The undoped values hang on the gap, and the coefficient above all on the assumption that electrons and holes have the same relaxation time. At 600 K they hold only for a perfect crystal, since a real one's defects can outnumber so few carriers. At 300 K the gap is too wide for the sums to give them.", "A null Seebeck coefficient at one doping is where the Fermi level would lie over 0.5 eV beyond the gap, which wasn't calculated.", "The highest power factor is sought among the dopings of 10¹⁷ to 10²¹ per cm³ that give the coefficient the carriers' own sign, and leave the Fermi level within 0.5 eV of the gap. At 900 K it is still rising at one of those limits. At 900 K its coefficient is under 100 μV/K in size, so the carriers' own conduction of heat would leave a poor thermoelectric.", "The remaining notes are on the crystal's structure and ground state.", "The crystal lies 20 meV per atom above another structure of this formula, one from Alexandria in space group I-4."]}, "run_times": {"this_property": ["r²SCAN+SOC single point with band energies, 4 runs (8 atoms, 147 k-points): from 17 s (bands at 7 k-points) to 37 s (bands at 87 k-points) on 16 vCPUs (AMD EPYC), summing to 1.7 min.", "BoltzTraP2, band interpolation and Boltzmann transport (8 atoms, 10 bands, 127 irreducible k-points): 8 s on 4 vCPUs (AMD EPYC).", "BoltzTraP2, band interpolation and search for valleys (8 atoms, 10 bands, 127 irreducible k-points): 7 s on 4 vCPUs (AMD EPYC).", "Together these used 28 vCPU-minutes."]}}